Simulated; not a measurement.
{"formula": "Nd2W3O12", "space_group": "C2/c", "property": "band gap under pressure", "method": {"name": "r²SCAN, from cells of slightly less and more volume with the shape and atoms relaxed, at 0 K", "program": "our DFT code", "known_error": "In our tests of r²SCAN on nine mostly stiff crystals without moments, the gap's dE/d ln V was on average 1.0 eV from the measured one and its dE/dP 7 meV per GPa, though a soft crystal's error per GPa can be many times that; none of those tests used our PAW files with 4f in the core."}, "notes": ["With 4f held in the core, the band edges are those of the other electrons, and the real crystal may have a 4f level between them.", "The slopes leave out spin–orbit coupling, which can change them.", "The remaining notes are on the crystal's structure and ground state.", "Nd is calculated as trivalent, with its 4f electrons held in the core, so their moment and levels are left out. Its PAW file is pslibrary's, regenerated with an added f projector that was set by agreement with VASP.", "The gap in r²SCAN is usually too narrow, but the 4f levels that are left out, above all Pr's and Tb's, can really lie inside a wide gap, and make the real one narrower still.", "The ground state's values with spin–orbit coupling are our DFT code's without it, plus the changes that VASP finds in r²SCAN, since our DFT code can't add it with our PAW files that hold 4f electrons in the core."], "structure": {"cell": {"a": 7.797, "b": 11.645, "c": 11.599, "beta": 109.7}, "sites": [["Nd", "8f", 0.1795, 0.1265, 0.0943], ["W", "4e", 0, 0.8822, 0.25], ["W", "8f", 0.1555, 0.3556, 0.5489], ["O", "8f", 0.0122, 0.0406, 0.888], ["O", "8f", 0.0696, 0.2993, 0.9605], ["O", "8f", 0.1155, 0.2129, 0.4245], ["O", "8f", 0.1383, 0.4641, 0.4414], ["O", "8f", 0.1935, 0.2058, 0.7807], ["O", "8f", 0.2221, 0.4261, 0.6938]], "relaxed_in": "r²SCAN", "starting_structure": "a measured one from the Crystallography Open Database"}, "values": {"gap_slope_with_pressure_meV_per_GPa": 18.7, "gap_slope_with_log_volume_eV": -1.32, "least_direct_gap_slope_with_log_volume_eV": -1.17, "hydrostatic_bulk_modulus_GPa": 70.5}, "ground_state": {"method": "r²SCAN", "program": "our DFT code", "energy_above_hull_meV_per_atom": 0, "band_gap_eV": 4.21, "band_gap_with_spin_orbit_eV": 4.16, "magnetic_order_without_4f_moments": "none"}, "notes_on_the_results": {"notes": ["With 2% less and more volume (steps of 0.02 in ln V), and the shape and atoms relaxed, the pressure changes by +1.47 and −1.35 GPa, which is a bulk modulus of 70.5 GPa. Each 1% of volume changes a by 0.34%, b by 0.38% and c by 0.28%, and the angles too.", "The r²SCAN gap changes by +29 meV when squeezed and by −24 meV when stretched, so dE/d ln V is −1.32 eV and dE/dP is 18.7 meV per GPa.", "The least direct gap changes by +23 meV when squeezed and by −23 meV when stretched, so its dE/d ln V is −1.17 eV and its dE/dP is 16.5 meV per GPa."]}, "run_times": {"this_property": ["Our DFT code, r²SCAN relaxation in a fixed cell, 9 runs (34 atoms, 96 k-points): from 23 s to 81 s (both of those: 3 steps) on 16 vCPUs, summing to 7.7 min.", "Our DFT code, r²SCAN single point with band energies, 3 runs (34 atoms, bands at 50 k-points): from 11 s to 27 s (both of those: 18 k-points) on 16 vCPUs, summing to 55 s.", "Together these used 2.3 vCPU-hours."]}}